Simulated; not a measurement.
{"property": "adsorption energy", "adsorbate": "MoO2Cl2", "adsorbate_name": "dichlorodioxomolybdenum", "adsorbate_formula": "Cl2MoO2", "surface": "bare monoclinic ZrO₂(-111)", "series": ["Adsorption of compounds of Mo on bare monoclinic ZrO₂(-111), changing the ligands", "Adsorption of MoO2Cl2 on bare oxides, changing the oxide", "Adsorption of MoO2Cl2 on monoclinic ZrO₂(-111), changing how the surface is ended"], "definition": "The energy of the slab with one adsorbate, less those of the relaxed clean slab and the free adsorbate, so that a negative one means binding. It has no zero-point, thermal or spin–orbit term.", "method": "Plane-wave PAW DFT, with a dipole correction and Gaussian smearing of 0.01 eV, extrapolated to none. r²SCAN+rVV10 relaxed the slabs at a cutoff of 570 eV with the Γ point. rev-vdW-DF2, RPBE-D3, HSE06-D3 and ωB97M-V are self-consistent single points on those structures, at 510 eV (570 for ωB97M-V). D3 is the dftd3 library's, with zero damping for RPBE and Becke–Johnson damping for HSE06. The free adsorbate is in a box, at Γ. The DFT code's cutoffs are the middle of a smooth edge, and its single points have its search for lower electronic states. The slab's runs have no spin, and that with the adsorbate was tested for a magnetic state.", "slab": "The slab was cut from the bulk crystal, with 3 trilayers, of which the lowest is held. Its back is bare and relaxed. Its cell has 72 O and 36 Zr, and one adsorbate on one side, which is 0.75 per nm².", "search": "The learned potential PET-MAD with D3 and another learned potential proposed poses from 208 starts and 48 further moves. DFT took a few steps in 12 trials, and went on to relax 5. The search was for the whole molecule, and didn't look for its reactions, whose products may lie much lower. Starts were put in contact, so a barrier may lie between the gas and a structure here.", "known_errors": "Against 25 measured energies of small molecules on bare MgO, TiO₂ and ZnO, r²SCAN+rVV10 passed our check. It missed them by 0.12 eV on average (20% of their mean), always binding too strongly, and changes between like cases by 0.08 eV (23%). The other methods' errors in the energies were 9% in rev-vdW-DF2, 17% in RPBE-D3, 24% in HSE06-D3 and 19% in ωB97M-V. None of those adsorbates had Cl or Mo, so this case counts as unchecked. In 76 adsorptions of molecules on silicon and, less often, its oxide and nitride, mostly weak ones, the mean differences from our values corrected to CCSD(T) were 8% (0.05 eV) for r²SCAN+rVV10, 10% for rev-vdW-DF2, 12% for ωB97M-V, 15% for RPBE-D3 and 17% for HSE06-D3. In 70 random cases, two searches that were at least as thorough as this one differed by over 0.05 eV in five (by up to 1.2 eV, or about 50%), and in a sixth only one of them found a minimum with the molecule whole. So a lower structure is missed in a few per cent or more. In 25 cases, 1.3 to 2 times the area moved the energy by 0.02 eV on average (1%), and 0.19 at most. In 27 cases on nine crystalline faces, a slab half as thick again moved it by 0.01 eV on average (1%) and 0.08 at most, but on rutile TiO₂(110) the thickness moved it by up to 0.3 eV (12%).", "adsorption_energy_eV": {"r²SCAN+rVV10": -2.96, "rev-vdW-DF2": -2.47, "RPBE-D3": -2.1, "HSE06-D3": -3.12, "ωB97M-V": -3.05}, "agreement": "The 5 functionals agree on the sign. They span 1.02 eV, or 34% of r²SCAN+rVV10's value.", "lower_product_from_another_start": {"about": "So in r²SCAN+rVV10 the whole adsorbate is at best metastable. The barrier to this wasn't calculated and may be high, and other products may lie lower.", "binding": "It is split into ClMoO2 (bonded to the surface's O and Zr) and Cl (bonded to the surface's Zr). Within the adsorbate 1 Mo–Cl bond opened.", "energy_from_the_same_zero_eV": {"r²SCAN+rVV10": -3.21, "rev-vdW-DF2": -2.68, "RPBE-D3": -2.26, "HSE06-D3": -3.24, "ωB97M-V": -3.21}}, "log10_of_the_desorption_rate_per_s": {"about": "Only an estimate, which takes the binding energy for the barrier. Its prefactor of 1e16 per second is assumed, and could be off by two or three powers of ten. Each 0.1 eV of error in the energy is about another, and r²SCAN+rVV10 mostly binds too strongly, so the true rate is probably higher, and may lie outside the range. A reaction may come first.", "150 °C": {"r²SCAN+rVV10": -19, "range_over_the_functionals": [-21, -9]}, "300 °C": {"r²SCAN+rVV10": -10, "range_over_the_functionals": [-11, -2]}}, "in_r²SCAN+rVV10": {"geometry": {"about": "A bond here is a distance within 0.4 Å of the sum of two covalent radii, or 0.3 Å with H.", "binding": "Its Mo is bonded to 2 O of the surface; 1 of its O is bonded to 1 Zr of the surface; 2 of its Cl are each bonded to 1 Zr of the surface.", "bonds_to_the_surface": {"adsorbate Mo (which had bonds to 2 Cl and 2 O) to surface O (which had bonds to 2 Zr)": {"ang": [1.86], "bond_index_ICOBI": [1.0]}, "adsorbate O (which had bonds to 1 Mo) to surface Zr (which had bonds to 6 O)": {"ang": [2.15], "bond_index_ICOBI": [0.48]}, "adsorbate Cl (which had bonds to 1 Mo) to surface Zr (which had bonds to 6 O)": {"ang": [2.6, 2.79], "bond_index_ICOBI": [0.48, 0.33]}, "adsorbate Mo (which had bonds to 2 Cl and 2 O) to surface O (which had bonds to 3 Zr)": {"ang": [2.41], "bond_index_ICOBI": [0.17]}}, "height_of_its_lowest_O_over_the_outermost_O_ang": 0.7, "its_most_changed_bonds_free_and_adsorbed_ang": {"Mo–Cl": [[2.249, 2.537], [2.249, 2.484]], "Mo–O": [[1.675, 1.769], [1.675, 1.672]]}, "largest_move_in_the_slab_but_for_H_ang": {"O": 0.42}, "shortest_distance_to_its_periodic_images_ang": 8.35}, "parts_of_the_energy_eV": {"straining_the_slab": 2.78, "straining_the_adsorbate": 3.03, "joining_the_two_in_those_shapes": -8.77}, "rVV10's_term_within_the_whole_eV": -0.57, "bader_charges_e": {"net_on_the_adsorbate's_atoms": -0.32, "at_its_closest_bonds_before_and_after": {"surface O (which had bonds to 2 Zr)": [-1.21, -1.15], "adsorbate O (which had bonds to 1 Mo)": [-0.75, -1.0], "adsorbate Cl (which had bonds to 1 Mo)": [-0.48, -0.61], "surface Zr (which had bonds to 6 O)": [2.65, 2.67]}}, "dipole_of_the_free_adsorbate_debye": 1.22, "shift_of_the_vacuum_level_on_adsorption_eV": 0.81, "vibrations": {"about": "Harmonic and unscaled. The slab is fixed but for atoms bonded to the adsorbate (unless 6.5 or more times as heavy as their partner), so some modes are partly the slab's. The zero-point change is with all of it fixed. The adsorbed list has only modes with over 12% of their kinetic energy on the adsorbate, so it may lack the Mo–O stretching against the surface, in which mostly the slab's lighter atom moves. Modes against the surface are rough, and those under 100 cm⁻¹ aren't listed.", "free_per_cm": [1036, 1007, 458, 440, 344, 240, 207, 177, 117], "adsorbed_per_cm": [1024, 840, 703, 507, 455, 366, 356, 353, 310, 305, 280, 270, 261, 247, 226, 211, 204, 201, 191, 185, 172, 156, 152, 127], "change_of_zero_point_energy_on_adsorption_eV": 0.05}, "other_relaxed_structures": [{"binding": "Its Mo is bonded to 1 O of the surface; 1 of its O is bonded to 1 Zr of the surface; 2 of its Cl are each bonded to 1 Zr of the surface.", "closest_bonds": ["adsorbate Mo (which had bonds to 2 Cl and 2 O) to surface O (which had bonds to 2 Zr), 1.87 Å", "adsorbate O (which had bonds to 1 Mo) to surface Zr (which had bonds to 6 O), 2.33 Å"], "energy_from_the_same_zero_eV": -2.92}], "structure": {"about": "In Å, from the slab's nearest atom, with z along the outward normal.", "cell_ang": [[11.97, 0.0, 0.0], [-4.981, 11.115, 0.0], [0.0, 0.0, 30.0]], "adsorbate": ["Mo 0.02 1.51 1.09", "O 0.42 1.03 2.64", "O 1.44 2.42 0.56", "Cl -1.08 3.71 1.41", "Cl -2.39 0.77 1.42"], "nearest_atoms_of_the_slab": ["O 0.00 0.00 0.00", "Zr 1.46 2.86 -1.55", "O -0.58 2.23 -1.13", "O 3.51 2.44 -0.97", "Zr -2.02 0.66 -1.15", "Zr -1.76 4.12 -1.26", "O -3.01 2.55 -0.83", "O -3.02 -1.28 -0.80", "O 1.83 0.85 -2.13", "O 0.27 4.63 -1.43", "O -2.36 6.22 -0.72", "Zr 3.92 0.41 -1.37", "O 2.63 4.45 -2.33"]}}, "orbital_levels_from_the_vacuum_eV": {"about": "A thin slab's edges differ from a thick crystal's, and may be those of either face. An empty level within 1.2 eV of the vacuum is left out.", "r²SCAN+rVV10": {"clean_slab_over_the_whole_zone": {"highest_filled": -6.85, "lowest_empty": -2.74}, "free_adsorbate": {"highest_filled": -8.68, "lowest_empty": -4.51}, "with_the_adsorbate_on_the_mesh": {"highest_filled": -7.69, "lowest_empty": -4.68, "shares_of_those_on_the_adsorbate": [0.0, 0.81]}}, "HSE06": {"clean_slab_over_the_whole_zone": {"highest_filled": -7.54, "lowest_empty": -2.34}, "free_adsorbate": {"highest_filled": -9.54, "lowest_empty": -4.26}, "with_the_adsorbate_on_the_mesh": {"highest_filled": -8.39, "lowest_empty": -4.33, "shares_of_those_on_the_adsorbate": [0.01, 0.81]}}}, "runs_below": "They are those on the slab with its adsorbate, and any that ran out of memory. The references' had like inputs, and are left out with their warnings. The first steps were stopped after six on purpose, which the DFT code can call a failure.", "run_times": ["relaxations with a learned potential, and not DFT (113 atoms): 41 s on one shared H100.", "search for poses with the learned potential PET-MAD-S 1.6.0 and D3 (113 atoms): 1,345 s on 16 vCPUs (AMD EPYC).", "r²SCAN+rVV10 first steps from several poses in the DFT code, 4 runs (113 atoms): 159 to 414 s each on 8 vCPUs (AMD EPYC).", "r²SCAN+rVV10 relaxation, 2 runs (113 atoms): 56 to 137 s each on 8 vCPUs (AMD EPYC).", "r²SCAN+rVV10 forces at displaced structures, for vibrations, in the DFT code (113 atoms): 2,425 s on 8 vCPUs (AMD EPYC).", "r²SCAN+rVV10 single point, 3 runs (113 atoms): 239 to 453 s each on 8 vCPUs (AMD EPYC).", "rev-vdW-DF2 and RPBE single points, 2 runs (113 atoms): 51 to 56 s each on 8 vCPUs (AMD EPYC).", "HSE06 single point, 2 runs (113 atoms): 14 to 18 s each on one H200.", "ωB97M-V single point, 2 runs (113 atoms): 32 to 35 s each on one H200."]}